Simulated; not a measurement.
{"formula": "Ra3EuTa2O9", "space_group": "P-3m1", "property": "Mössbauer parameters", "of": {"nucleus": "151Eu"}, "method": {"name": "r²SCAN", "program": "dft", "known_error": "In our tests its isomer shifts missed 26 measured ones by 1.3 mm/s on average, of a range of 14."}, "notes": ["The parameters are for atoms at rest. Velocities are for the γ ray of 21.54 keV. The coupling is eQVzz, for the ground level's tabulated quadrupole moment Q of +903 mb (Stone, IAEA, INDC(NDS)-0833, 2021).", "The isomer shift is against EuF₃, from the density at the nucleus by a straight line that is fitted to the measured shifts of 26 sites. It spreads the shifts of Eu(II) about half as widely again as they are measured. For Eu(III) it has held only in oxides and a fluoride. Beside Cl and Br, r²SCAN left that ion partly divalent, and its shift 4 mm/s too low. We haven't compared this nucleus's calculated couplings with measured ones.", "Spin–orbit coupling is left out, which can move the gradients at and beside Eu and Ta. In our tests it moved some heavy elements' by next to nothing, and Bi's in Bi₂Se₃ by over half.", "The gradients are those of the magnetic state, whose order, uneven filling of the orbitals or slight distortion can give a site a gradient or an asymmetry that the structure's symmetry forbids.", "In a metal, Eu that is really trivalent or of intermediate valence can come out too nearly divalent, with a shift that is several mm/s too low.", "The remaining notes are on the crystal's structure and ground state.", "Nearly all the compounds of Ra from which the hull is built are copies of like elements' compounds, so a missing competing phase is likelier than usual.", "r²SCAN can make the volume of a compound of divalent Eu 5% too small.", "r²SCAN can choose the wrong magnetic order in a metal."], "caution": "The crystal's structure or ground state is in some doubt; see the notes after the results.", "structure": {"cell": {"a": 6.034, "c": 7.488}, "sites": [["Ra", "1a", 0, 0, 0], ["Ra", "2d", "1/3", "2/3", 0.3278], ["Eu", "1b", 0, 0, 0.5], ["Ta", "2d", "1/3", "2/3", 0.8368], ["O", "3e", 0.5, 0, 0], ["O", "6i", 0.1803, 0.8197, 0.6934]], "relaxed_in": "r²SCAN", "starting_structure": "a guess, made by putting other elements into another crystal's structure, with its cell estimated from like compounds, by learned potentials and a fit to DFT's volumes"}, "values": {"sites": {"Eu": {"isomer_shift_mm_per_s": -8.6, "quadrupole_coupling_mm_per_s": -11.33, "Vzz_1e21_V_per_m2": -9.01, "asymmetry": 0, "Vzz_axis": "along c"}}}, "ground_state": {"method": "r²SCAN", "program": "dft", "energy_above_hull_meV_per_atom": 0, "magnetic_order": "ferromagnetic", "kind_of_order_is_decided_in_this_method": false}, "notes_on_the_results": {"notes": ["No hyperfine field is given, since in our tests at Eu and Gd its contact part was 3 to 8 times the whole measured field.", "The remaining notes are on the crystal's structure and ground state.", "The magnetic order is undecided, since the lowest states are too close to rank with confidence.", "r²SCAN puts europium's filled 4f states too high, which often closes a gap, and then makes its magnetic order unreliable. In that functional the crystal's electrons nearly fill whole bands, so the real one may well be a semiconductor.", "Spin–orbit coupling takes the ground state's density of states at the Fermi level from 0.17 to 0.04 per eV per atom."]}, "run_times": {"this_property": ["r²SCAN single point with electric field gradients, 2 runs (15 atoms, spin-polarised): 57 s (448 k-points) and 2.5 min (972 k-points) on 16 vCPUs (Intel Xeon)."]}}